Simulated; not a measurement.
{"formula": "NbV2MoTe8", "space_group": "Pmm2", "property": "Bader charges", "method": {"name": "r²SCAN+rVV10, with Bader's analysis of the density", "program": "our DFT code", "known_error": "In our tests on over 100 crystals, our DFT code's and VASP's mean charges of an element differed by 0.01 e in the median, and by about 0.3 e at most, in perchlorates, where our DFT code's match a calculation with all the electrons."}, "notes": ["Sites are numbered by element in the order of the structure's list, and are given only where an element's atoms differ by 0.05 e or more.", "A Bader charge is not an oxidation state: in a salt it's usually smaller, and in an alloy it also counts how the atoms share the space.", "Our own script averages the atoms' charges, and gives any maximum of the density on a bond between two like atoms of a non-metal or metalloid to those atoms.", "The values leave out spin–orbit coupling.", "The remaining notes are on the crystal's structure and ground state.", "r²SCAN+rVV10 can give a metal moments that are too large, or that the real one lacks, and can choose the wrong order."], "caution": "Some of these results are doubtful; see the notes after them.", "structure": {"cell": {"a": 3.62, "b": 13.868, "c": 6.266}, "sites": [["Nb", "1a", 0, 0, 0], ["V", "1b", 0, 0.5, 0.3436], ["V", "1d", 0.5, 0.5, 0.8437], ["Mo", "1c", 0.5, 0, 0.5213], ["Te", "2g", 0, 0.1265, 0.3486], ["Te", "2g", 0, 0.3756, 0.0105], ["Te", "2h", 0.5, 0.1339, 0.8407], ["Te", "2h", 0.5, 0.3756, 0.51]], "relaxed_in": "r²SCAN+rVV10", "starting_structure": "a calculated one, made by putting other elements into a structure from the Materials Project or the Crystallography Open Database and relaxing it with the learned potential PET-OMat"}, "values": {"mean_charges_e": null}, "ground_state": {"method": "r²SCAN+rVV10", "program": "our DFT code", "energy_above_hull_meV_per_atom": 76, "magnetic_order": "ferrimagnetic", "kind_of_order_is_decided_in_this_method": false}, "notes_on_the_results": {"notes": ["A run for this analysis departs from the ground state's: a moment differs by 0.35 μB. So one of the two isn't converged, or they are in different states. For that reason its figures, which follow, don't count as the crystal's values.", "Bader charges, in e, as each element's mean: Nb +1.20, V +1.12, Mo +0.67 and Te −0.51.", "Where an element's atoms differ, their charges by site are: Te1 −0.43, Te2 −0.55, Te3 −0.52 and Te4 −0.55.", "The atoms' regions have mean volumes, in Å³, of: Nb 15.5, V 11.6, Mo 16.6 and Te 32.4.", "The remaining notes are on the crystal's structure and ground state.", "The magnetic order is undecided, since the lowest states are too close to rank with confidence."]}, "run_times": {"this_property": ["Our DFT code, r²SCAN+rVV10 single point with Bader charges (12 atoms, 280 k-points, spin-polarised): 2.3 min on 16 vCPUs (AMD EPYC)."]}}